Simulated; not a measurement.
{"formula": "YZrAu4", "space_group": "P4/mmm", "property": "Mössbauer parameters", "of": {"nucleus": "197Au"}, "method": {"name": "r²SCAN", "program": "dft", "known_error": "Those of linear gold(I) were 11 to 38% too small, and those of square-planar gold(III) up to 1.9 mm/s off, most of all where the measured one is near zero."}, "notes": ["Spin–orbit coupling is left out, which can move the gradients at and beside Au. In our tests it moved some heavy elements' by next to nothing, and Bi's in Bi₂Se₃ by over half.", "The line was fitted to shifts from −1.47 to +2.45 mm/s, so one outside that range may be further off."], "structure": {"cell": {"a": 3.642, "c": 8.92}, "sites": [["Y", "1a", 0, 0, 0], ["Zr", "1d", 0.5, 0.5, 0.5], ["Au", "2g", 0, 0, 0.3395], ["Au", "2h", 0.5, 0.5, 0.1741]], "relaxed_in": "r²SCAN", "starting_structure": "a calculated one from the Open Quantum Materials Database"}, "values": {"sites": {"Au1": {"isomer_shift_mm_per_s": null, "quadrupole_splitting_mm_per_s": -0.6, "Vzz_1e21_V_per_m2": -5.64, "asymmetry": 0, "Vzz_axis": "along c (along its bonds to Au and Y)"}, "Au2": {"isomer_shift_mm_per_s": null, "quadrupole_splitting_mm_per_s": -1.36, "Vzz_1e21_V_per_m2": -12.8, "asymmetry": 0, "Vzz_axis": "along c (along its bonds to Au and Zr)"}}}, "ground_state": {"method": "r²SCAN", "program": "dft", "energy_above_hull_meV_per_atom": 4, "magnetic_order": "none"}, "notes_on_the_results": {"notes": ["The parameters are for atoms at rest. Velocities are for the γ ray of 77.3 keV. The splitting has the sign of eQVzz, for the ground level's tabulated quadrupole moment Q of +547 mb (Stone, IAEA, INDC(NDS)-0833, 2021). A site's number counts its element's sites in the structure's order.", "At Au1 the isomer shift comes out as +4.05 mm/s.", "At Au2 the isomer shift comes out as +4.52 mm/s.", "By Löwdin's projections in the DFT code, Au1's d orbitals hold 9.59 electrons, and dxy + dx²−y² − (dxz + dyz)/2 − dz² is +0.01, with z along the axis of Vzz; Au2's d orbitals hold 9.61 electrons, and dxy + dx²−y² − (dxz + dyz)/2 − dz² is +0.04, with z along the axis of Vzz. These counts move charge from anions to cations, so they compare only between sites with like neighbours, and to about 0.03 electron. A positive imbalance makes Vzz more positive, but uneven p orbitals, which aren't counted, often outweigh it.", "The isomer shift is against a source in Pt, from the density at the nucleus by a straight line that is fitted to the measured shifts of 12 sites. It misses those by nearly a fifth of their range, so the shift isn't given as a value."]}, "run_times": {"this_property": ["r²SCAN single point with electric field gradients (6 atoms, 3,388 k-points): 42 s on 4 vCPUs (Intel Xeon).", "r²SCAN single point with electric field gradients on a coarser k-mesh as a check (6 atoms, 1,568 k-points): 25 s on 4 vCPUs (Intel Xeon).", "r²SCAN single point (6 atoms, 726 k-points): 15 s on 4 vCPUs (AMD EPYC).", "Together these used 5.5 vCPU-minutes."]}}